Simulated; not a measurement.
{"formula": "Nb3VMn4", "space_group": "P4/mmm", "property": "relaxed structure and formation energy", "method": {"name": "r²SCAN", "program": "dft", "known_error": "On magnetic metals in our tests, it missed measured formation enthalpies by 0.08 eV per atom and volumes by 2% on average. Its competing phases and elements may have used any of our builds. Put on one zero, their energies agreed within 0.13 meV per atom in nine of ten, but about one magnetic run in fifty ended in another state."}, "notes": ["A learned potential took the relaxation's first steps, and DFT finished it. No distortion of lower symmetry was looked for, except any that an order of spins or orbitals brings, so the crystal may be unstable against one.", "In our tests the cohesive energies of 22 transition metals missed by 0.4 eV per atom on average, and a compound carries its elements' errors in proportion.", "The states at the Fermi level are averaged over about 0.1 eV.", "A label such as Nb1 counts that element's sites, in the structure's order.", "The formation energy is relative to bcc Nb, bcc V and antiferromagnetic δ-Mn (lower in r²SCAN than its usual form).", "Our list of phases has no other structure of this formula, so none was compared.", "r²SCAN can give a metal moments that are too large, or that the real one lacks, and can choose the wrong order."], "structure": {"cell": {"a": 3.034, "c": 12.528}, "sites": [["Nb", "1a", 0, 0, 0], ["Nb", "2g", 0, 0, 0.2442], ["V", "1b", 0, 0, 0.5], ["Mn", "2h", 0.5, 0.5, 0.1227], ["Mn", "2h", 0.5, 0.5, 0.3829]], "relaxed_in": "r²SCAN", "before_relaxation": {"source": "a calculated one from the Alexandria database", "space_group": "P4/mmm", "cell": {"a": 3.025, "c": 12.111}, "sites": [["Nb", "1a", 0, 0, 0], ["Nb", "2g", 0, 0, 0.2558], ["V", "1b", 0, 0, 0.5], ["Mn", "2h", 0.5, 0.5, 0.1279], ["Mn", "2h", 0.5, 0.5, 0.3844]]}}, "values": {"formation_energy_eV_per_atom": -0.011, "energy_above_hull_meV_per_atom": 76, "cohesive_energy_eV_per_atom": 4.62, "band_gap_eV": 0.0, "states_at_fermi_level_per_eV_per_atom": 0.51, "unenhanced_sommerfeld_coefficient_mJ_per_K2_per_mol_of_atoms": 1.19, "density_g_per_cm3": 7.91, "volume_Å3_per_atom": 14.41, "magnetic_order": "ferrimagnetic", "kind_of_order_is_decided_in_this_method": true, "net_moment_μB_per_formula_unit": 2.17, "dimensions_of_bonding": 3, "is_polar": false, "nearest_neighbours_Å": {"V–Mn": 2.6, "Nb–Mn": 2.63}, "neighbours": {"Nb1": "8 Mn at 2.64 Å and 6 Nb (4 at 3.03 and 2 at 3.06 Å)", "Nb2": "8 Mn (4 at 2.63 and 4 at 2.76 Å), 5 Nb (4 at 3.03 and 1 at 3.06 Å) and 1 V at 3.20 Å", "V": "8 Mn at 2.60 Å, 4 V at 3.03 Å and 2 Nb at 3.20 Å", "Mn1": "8 Nb (4 at 2.63 and 4 at 2.64 Å) and 5 Mn (4 at 3.03 and 1 at 3.07 Å)", "Mn2": "4 V at 2.60 Å, 4 Nb at 2.76 Å and 5 Mn (1 at 2.93 and 4 at 3.03 Å)"}, "lowest_mixture_of_other_formulas": [{"formula": "NbMn2", "space_group": "P6_3/mmc", "share_of_atoms": 0.562, "formation_energy_eV_per_atom": -0.055, "structure_is_from": "the Materials Project"}, {"formula": "VMn", "space_group": "Pm-3m", "share_of_atoms": 0.25, "formation_energy_eV_per_atom": -0.224, "structure_is_from": "the Materials Project"}, {"formula": "Nb", "share_of_atoms": 0.188}], "energy_above_that_mixture_meV_per_atom": 76}, "notes_on_the_results": {"notes": ["The hull is built from a list of measured and predicted phases of these elements, in the same method. Most of those were relaxed by a learned potential and then loosely by DFT, which in a few left the potential's cell as it was. Where a further search of such a phase's structure and magnetic order ended lower and lowers the hull, that result counts."]}, "run_times": {"relaxation_and_ground_state": ["The learned potential PET-OMat, first guess at the structure, which DFT may not use (8 atoms): 8 s on 4 vCPUs (AMD EPYC).", "r²SCAN single point, 5 runs (spin-polarised): from 27 s (8 atoms, 98 k-points) to 7.2 min (16 atoms, 128 k-points, light settings) on 4 vCPUs (AMD EPYC), summing to 20 min.", "r²SCAN single point, 2 runs (16 atoms, 128 k-points, spin-polarised, light settings): 3.2 to 6.3 min each on 16 vCPUs (AMD EPYC).", "r²SCAN relaxation, 6 runs (spin-polarised): from 12 s (8 atoms, 288 k-points, 8 steps) to 48 s (8 atoms, 324 k-points, 12 steps) on 16 vCPUs (AMD EPYC), summing to 2.2 min.", "r²SCAN relaxation (8 atoms, 324 k-points, 6 steps): 18 s on 4 vCPUs (AMD EPYC).", "r²SCAN single point, 14 runs: from 7 s (8 atoms, 256 k-points, light settings) to 43 s (16 atoms, 128 k-points, spin-polarised, light settings) on 4 vCPUs (AMD EPYC), summing to 4.5 min.", "r²SCAN single point, 2 runs (16 atoms, spin-polarised): 15 s (128 k-points, light settings) and 29 s (392 k-points) on 16 vCPUs (AMD EPYC).", "r²SCAN single point, with its SCF unconverged (16 atoms, 128 k-points, spin-polarised, light settings): 3.5 min on 4 vCPUs (AMD EPYC).", "r²SCAN single point with band energies (8 atoms, 768 k-points, bands at 196 k-points, spin-polarised): 18 s on 16 vCPUs (AMD EPYC).", "Together these used 5.3 vCPU-hours."]}}